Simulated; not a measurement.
{"film": "amorphous SiO₂ of ordinary density, built by bond switching", "gas": "HCl", "method": "Plane-wave PAW DFT in VASP 6.6.1, at Γ, in fixed periodic cells with one neutral molecule or atom of the gas. The learned potential PET-MAD-S 1.6, with D3, proposed the sites and paths, and chose the optimiser's steps. Any structure here was then relaxed on r²SCAN+rVV10's own forces, with a cutoff of 400 eV and VASP's standard PAW datasets for most non-metals. Those settings also gave the vibrations, and leave multiple bonds such as N₂'s about 1% too long. Energies are single points at those structures, with more accurate datasets and a cutoff of 600 eV, in r²SCAN+rVV10, rev-vdW-DF2, PBE0-D3(BJ) and r²SCAN. The last lacks long-range dispersion, and any of them may prefer another site or path than the first's. Spin is assumed to be absent. Energies have no zero-point or thermal term, unless they say so.", "cells": "The film is modelled by 5 periodic cells, with no surface, which were chosen from 12 for a low energy and a wide gap. Each was built from chosen groups, with no dangling bond, by Wooten, Winer and Weaire's bond switching on our own rough springs, at a chosen 2.2 g/cm³, so its chemistry is assumed, and a deposited film has more defects. The learned potential PET-MAD-S 1.6 then relaxed each, with or without a brief anneal, and kept whichever of 50 or more local disturbances lowered it, and r²SCAN+rVV10 relaxed it to zero stress. This case tried 5 of them, with their atoms relaxed again in VASP.", "check_against_measurements": "This case has no verdict of its own. r²SCAN+rVV10's medians, with zero-point energy, were compared with measurements by marks that were set beforehand. Plain, melt-quenched amorphous SiO₂ passes, against silica glass. For He, Ne, H₂, O₂, Ar and N₂ the barriers to diffusion are off by 0.11 eV (14%) on average, and the permeabilities, at 200 to 1,000 °C, by a factor of 5. With Kr too, the permeabilities' activation energies are off by 0.16 eV (19%). Ar's barriers are too high, and O₂'s and N₂'s too low. SiO₂ of ordinary density that was built by bond switching is too open: its permeabilities are about 30 times too high, and their activation energies just miss their mark of 25%. A looser set of four barriers to diffusion, whose real films may differ from these cells, is off by 44%, and misses its mark of 35%. He's in amorphous ZrSiO₄ is within 1%, and water's is too low by under 10% in SiO₂ and by about a quarter in porous SiCOH, but H₂'s in hydrogenated carbon is six times too high. Against membranes that probably have pores or defects, with no mark, the activation energies of He and H₂ in SiC:H are six to eight times too high, and in the most methylated SiCOH, He's is about 20% too high and CO₂'s a third of the measured one. So a deposited film may pass a gas far more easily than these cells do.", "known_errors": "These are of the barrier to permeation in r²SCAN+rVV10, with percentages of the values' mean size. A case's cells scatter by 0.42 eV (37%) on average, as a standard deviation, so a median of five is itself rough. In cells of 22 films, nearly all of light elements, eight k-points or single points in a second code (our DFT code) each moved it by under 0.01 eV (under 1%) on average. Relaxing at the final settings moved it by 0.02 eV (1%), mostly through one cell that fell by a fifth. In the learned potential, eight copies of the cell with one molecule lowered it by 0.04 eV (3%) on average, and by up to 0.12 eV, in the 20 that converged. A harder search from another seed gave the same value, to 0.03 eV, in 24 of 28 cells, a lower one in two, a higher one in one, and no path in one. ", "film_alone": {"atoms_in_a_cell": {"Si": 36, "O": 72}, "density_g_per_cm3": 2.24, "median_gap_at_Γ_eV": {"r²SCAN+rVV10": 6.28, "rev-vdW-DF2": 5.5, "PBE0-D3(BJ)": 8.31, "r²SCAN": 6.41}}, "definitions": "A cell's path is the lowest that was found on which the gas can go on without end, in any one direction, through the periodic film. A window is a narrow place between two voids, and a top is a maximum of the energy along a path. The barrier to permeation is the highest top's energy minus the free gas's, and is negative where the whole path lies below that. The barrier to diffusion is that top's energy minus the cell's lowest site's, for a gas that has come to equilibrium among the sites. The gas has to stay whole, with no new covalent bond, though it may bind to a metal's ion, and H₂O, NH₃, HF and H₂ to any cation. Nothing here includes pinholes, cracks, grain boundaries, pores wider than a cell or transport after a reaction, any of which can carry far more in a real film. The potential searched the windows, dropping any hop in which the gas reacts, and it alone shows that a path joins up. DFT converged those of its tops that could be the highest, and their rivals, and then relaxed to both sides of the highest. A ring is a loop of the film's bonds at that top. The gas is followed in straight lines from the top to the minima on both sides, and may cross the smallest ring well before or after the top, which counts only if that ring is still whole. A larger ring is also named if one was found around the gas at the top. A top's lowest vibration is taken for the one along the path, and is left out. The gas's vibrations are harmonic, with the film held. One whose force constant is negative or under 0.05 eV/Å² is listed as soft, and is raised to that wherever it's used. The film's strain energy is that of its atoms as they stand, with the gas taken away, minus the relaxed film's. Two of the film's atoms count as bonded up to 0.33 Å beyond their covalent radii's sum, but not a metal to a metal, Si or Ge, nor two cations that only share an edge. A bond is listed as broken or made only if their distance also changes by more than 0.5 Å.", "cells_with_a_value": 5, "doubts": ["Some of these results are doubtful; see the notes after them."], "median_barrier_to_permeation_eV": {"r²SCAN+rVV10": 1.0, "rev-vdW-DF2": 1.09, "PBE0-D3(BJ)": 1.05, "r²SCAN": 1.29}, "methods_with_dispersion_agree_on_that": {"on_the_sign": true, "spread_eV": 0.09, "as_a_percent_of_r²SCAN+rVV10's": 9}, "median_barrier_to_diffusion_eV": {"r²SCAN+rVV10": 1.4, "rev-vdW-DF2": 1.41, "PBE0-D3(BJ)": 1.4, "r²SCAN": 1.4}, "r²SCAN+rVV10's_medians_with_the_gas's_zero-point_energy_eV": {"permeation": 1.07, "diffusion": 1.41}, "rough_permeability": {"about": "By transition-state theory at each cell's highest top alone: (kT/h) × (q_top/q_gas) × exp(−E/kT) × L²/(3V) ÷ RT. E is the barrier to permeation with no zero-point energy, L the path's repeat and V the cell's volume. q_top is the partition function of the gas's vibrations there, less the lowest, and q_gas the free ideal gas's in a unit volume, both from the bottoms of their wells. Every method takes r²SCAN+rVV10's vibrations. For a dilute gas, the flux through a film is this times the difference in pressure, divided by the thickness. It leaves out other paths and tops, tunnelling, the film's own motion and any change in the film on heating. It's therefore uncertain by a power of ten at best, and by many where the barrier is high, the film is cold or the cells differ. At 25 °C the median cell's lowest site would be half full at about 1e5 Pa, above which the gas isn't dilute and this may not hold.", "median_log10_of_mol_per_m_s_Pa": {"25 °C": {"r²SCAN+rVV10": -33.5, "rev-vdW-DF2": -35.0, "PBE0-D3(BJ)": -34.4, "r²SCAN": -38.5}, "200 °C": {"r²SCAN+rVV10": -26.8, "rev-vdW-DF2": -27.8, "PBE0-D3(BJ)": -27.4, "r²SCAN": -30.0}, "400 °C": {"r²SCAN+rVV10": -23.4, "rev-vdW-DF2": -24.1, "PBE0-D3(BJ)": -23.8, "r²SCAN": -25.7}, "900 °C": {"r²SCAN+rVV10": -19.9, "rev-vdW-DF2": -20.3, "PBE0-D3(BJ)": -20.1, "r²SCAN": -21.2}}, "r²SCAN+rVV10's_in_each_cell": {"25 °C": [-22.8, -40.2, -33.5, -33.0, -38.5], "200 °C": [-19.9, -31.2, -26.8, -26.6, -29.9], "400 °C": [-18.4, -26.6, -23.4, -23.3, -25.5], "900 °C": [-16.7, -21.8, -19.9, -19.9, -20.9]}}, "by_cell": {"cell 1": {"search": "The potential tried 72 windows and relaxed 42 hops among 52 sites, in 23,595 force calls. The path repeats after 12.2 Å. DFT was run at 1 of its 7 tops, and at 3 of rival paths.", "highest_top": {"energy_above_the_free_gas_eV": {"r²SCAN+rVV10": 0.4, "rev-vdW-DF2": 0.49, "PBE0-D3(BJ)": 0.44, "r²SCAN": 0.67}, "r²SCAN+rVV10": {"it_is": "the highest of a few structures that were relaxed across the path, as no saddle converged near the proposed one", "zero-point_energy_above_the_free_gas's_eV": 0.06, "gas's_wavenumbers_per_cm": [120, 210, 260, 370, 2930], "gas's_bonds_Å": [1.279], "nearest_contacts_Å": "H···O 2.55, H···O 2.56, Cl···O 2.76, Cl···O 2.90, H···O 2.95, H···Si 3.05", "gas's_Bader_charge": 0.02, "from_its_centre_to_the_untouched_film's_nearest_atom_Å": 2.49, "film's_largest_move_Å": "O 0.31", "film's_strain_energy_eV": 0.26, "film's_bonds_changed": "none", "gas's_atoms_from_its_centre_Å": "Cl 0.02 0.02 0.03; H -0.58 -0.62 -0.91", "film's_atoms_within_4_Å_of_that_centre": "O -2.11 1.43 -1.07; O 0.76 1.88 1.93; O 2.46 -1.47 -0.46; O 0.24 -2.98 -0.38; O 2.38 -0.23 1.98; O -2.67 0.35 1.55; Si -2.61 1.60 0.48; Si 3.20 -0.47 0.58; O -1.70 2.71 1.24; O 3.31 1.01 -0.06; Si 1.84 1.05 2.81; Si 1.84 -2.95 -0.66; Si -0.25 3.13 1.83; Si -1.59 2.53 -2.16; O -2.43 -2.80 -0.20; O -0.57 3.54 -1.45; Si -1.18 -3.61 -0.84"}}, "barrier_to_diffusion_eV": {"r²SCAN+rVV10": 0.84, "rev-vdW-DF2": 0.9, "PBE0-D3(BJ)": 0.87, "r²SCAN": 0.87}, "the_step_across_that_top_in_r²SCAN+rVV10": {"gas's_move_Å": 0.1, "film's_largest_move_Å": 0.0, "top_above_the_minima_on_its_two_sides,_at_the_relaxations'_settings_eV": [0.67, 0.65]}}, "cell 2": {"search": "The potential tried 71 windows and relaxed 17 hops among 52 sites, in 19,099 force calls. The path repeats after 11.5 Å. DFT was run at 2 of its 5 tops, and at 1 of rival paths.", "highest_top": {"energy_above_the_free_gas_eV": {"r²SCAN+rVV10": 1.39, "rev-vdW-DF2": 1.46, "PBE0-D3(BJ)": 1.42, "r²SCAN": 1.67}, "r²SCAN+rVV10": {"it_is": "a converged saddle", "zero-point_energy_above_the_free_gas's_eV": 0.08, "gas's_wavenumbers_per_cm": [220, 290, 460, 710, 2550], "gas's_bonds_Å": [1.303], "nearest_contacts_Å": "H···O 1.65, H···O 2.33, H···Si 2.54, H···O 2.58, Cl···Si 2.70, Cl···O 2.71", "gas's_Bader_charge": -0.01, "from_its_centre_to_the_untouched_film's_nearest_atom_Å": 2.13, "film's_largest_move_Å": "O 0.52", "film's_strain_energy_eV": 0.8, "film's_bonds_changed": "none", "gas's_atoms_from_its_centre_Å": "Cl 0.01 0.00 0.03; H -0.38 -0.01 -1.21", "film's_atoms_within_4_Å_of_that_centre": "O 0.15 2.49 -0.92; Si -0.01 2.61 0.74; O 0.32 -2.64 0.57; O 0.33 1.74 2.08; O 0.34 -0.81 2.66; O -1.64 -1.98 -1.16; O -1.04 0.71 -2.54; Si 1.03 -2.03 1.86; O 2.50 -1.55 1.35; Si -0.87 2.30 -2.15; Si -0.77 -3.15 -0.46; Si 0.37 0.69 3.28; O -1.63 2.96 0.87"}}, "barrier_to_diffusion_eV": {"r²SCAN+rVV10": 1.84, "rev-vdW-DF2": 1.89, "PBE0-D3(BJ)": 1.88, "r²SCAN": 1.88}, "the_step_across_that_top_in_r²SCAN+rVV10": {"gas's_move_Å": 5.5, "film's_largest_move_Å": 0.2, "smallest_ring_found_that_the_gas_passes_through": "Si₇O₇", "top_above_the_minima_on_its_two_sides,_at_the_relaxations'_settings_eV": [1.66, 1.85]}}, "cell 3": {"search": "The potential tried 71 windows and relaxed 31 hops among 51 sites, in 23,917 force calls. The path repeats after 11.6 Å. DFT was run at 1 of its 6 tops, and at 1 of rival paths.", "highest_top": {"energy_above_the_free_gas_eV": {"r²SCAN+rVV10": 1.0, "rev-vdW-DF2": 1.09, "PBE0-D3(BJ)": 1.05, "r²SCAN": 1.29}, "r²SCAN+rVV10": {"it_is": "the highest of a few structures that were relaxed across the path, as no saddle converged near the proposed one", "zero-point_energy_above_the_free_gas's_eV": 0.08, "gas's_wavenumbers_per_cm": [210, 250, 430, 480, 2840], "gas's_bonds_Å": [1.284], "nearest_contacts_Å": "H···O 1.92, H···O 2.22, Cl···O 2.54, H···Si 2.74, H···Si 2.77, H···O 2.88", "gas's_Bader_charge": 0.0, "from_its_centre_to_the_untouched_film's_nearest_atom_Å": 2.27, "film's_largest_move_Å": "O 0.39", "film's_strain_energy_eV": 0.48, "film's_bonds_changed": "none", "gas's_atoms_from_its_centre_Å": "Cl -0.01 0.00 -0.03; H 0.27 0.00 1.22", "film's_atoms_within_4_Å_of_that_centre": "O -0.96 0.81 -2.25; O 1.85 0.86 1.89; O 0.96 -2.06 1.68; O -1.70 -2.09 1.01; O 2.49 1.36 -0.70; Si -2.42 0.81 -1.52; O -2.44 1.75 -0.20; Si 2.91 0.61 0.66; O -2.84 -0.68 -1.11; O 3.03 -1.00 0.49; Si -2.47 -2.11 -0.41; Si -0.55 -2.47 2.07; O -0.32 3.26 0.19; O -1.52 -2.96 -1.43; Si 2.53 -2.24 1.42; Si -0.12 1.67 -3.33; Si -1.87 3.26 -0.26; O 1.10 2.47 -2.63; O -0.10 -1.84 -3.37; Si 2.29 2.71 -1.55; O -0.89 -1.65 3.42"}}, "barrier_to_diffusion_eV": {"r²SCAN+rVV10": 1.38, "rev-vdW-DF2": 1.35, "PBE0-D3(BJ)": 1.4, "r²SCAN": 1.4}, "the_step_across_that_top_in_r²SCAN+rVV10": {"gas's_move_Å": 4.5, "film's_largest_move_Å": 0.5, "smallest_ring_found_that_the_gas_passes_through": "Si₇O₇", "top_above_the_minima_on_its_two_sides,_at_the_relaxations'_settings_eV": [0.65, 0.6]}}, "cell 4": {"search": "The potential tried 71 windows and relaxed 14 hops among 66 sites, in 14,840 force calls. The path repeats after 12.3 Å. DFT was run at 1 of its 5 tops, and at 1 of rival paths.", "highest_top": {"energy_above_the_free_gas_eV": {"r²SCAN+rVV10": 0.97, "rev-vdW-DF2": 1.05, "PBE0-D3(BJ)": 1.02, "r²SCAN": 1.24}, "r²SCAN+rVV10": {"it_is": "a converged saddle", "zero-point_energy_above_the_free_gas's_eV": 0.07, "gas's_wavenumbers_per_cm": [200, 260, 530, 730, 2340], "gas's_bonds_Å": [1.316], "nearest_contacts_Å": "H···O 1.47, H···Si 2.49, H···Si 2.58, Cl···O 2.72, H···O 2.73, Cl···O 2.78", "gas's_Bader_charge": -0.04, "from_its_centre_to_the_untouched_film's_nearest_atom_Å": 2.36, "film's_largest_move_Å": "O 0.41", "film's_strain_energy_eV": 0.57, "film's_bonds_changed": "none", "gas's_atoms_from_its_centre_Å": "Cl 0.00 -0.01 0.03; H 0.04 0.45 -1.20", "film's_atoms_within_4_Å_of_that_centre": "O 0.50 0.62 -2.58; O -0.30 0.38 2.71; O -1.28 -1.87 1.66; O 1.05 2.37 1.16; O -1.31 -2.36 -0.95; Si 0.65 1.68 2.60; Si -0.68 -1.17 2.97; O 2.23 2.08 -1.29; O 1.37 -2.89 -0.98; Si 2.43 2.30 0.29; Si -0.02 -2.84 -1.81; Si 2.09 1.02 -2.48; Si -1.88 -2.79 0.50; Si -0.17 -0.47 -3.60; O 0.23 -1.95 -3.14; O 3.04 -0.25 -2.13; O 3.40 1.19 1.03; O -1.75 -0.33 -3.39"}}, "barrier_to_diffusion_eV": {"r²SCAN+rVV10": 1.4, "rev-vdW-DF2": 1.41, "PBE0-D3(BJ)": 1.39, "r²SCAN": 1.38}, "the_step_across_that_top_in_r²SCAN+rVV10": {"gas's_move_Å": 5.0, "film's_largest_move_Å": 0.2, "smallest_ring_found_that_the_gas_passes_through": "Si₇O₇", "top_above_the_minima_on_its_two_sides,_at_the_relaxations'_settings_eV": [1.04, 1.36]}}, "cell 5": {"search": "The potential tried 71 windows and relaxed 22 hops among 52 sites, in 18,563 force calls. The path repeats after 11.9 Å. DFT was run at 1 of its 3 tops, and at 1 of rival paths.", "highest_top": {"energy_above_the_free_gas_eV": {"r²SCAN+rVV10": 1.32, "rev-vdW-DF2": 1.37, "PBE0-D3(BJ)": 1.37, "r²SCAN": 1.61}, "r²SCAN+rVV10": {"it_is": "a converged saddle", "zero-point_energy_above_the_free_gas's_eV": 0.07, "gas's_wavenumbers_per_cm": [130, 230, 290, 440, 2950], "gas's_bonds_Å": [1.276], "nearest_contacts_Å": "H···O 2.20, H···O 2.49, Cl···O 2.60, Cl···O 2.82, H···Si 2.82, Cl···Si 3.05", "gas's_Bader_charge": 0.02, "from_its_centre_to_the_untouched_film's_nearest_atom_Å": 1.92, "film's_largest_move_Å": "O 0.71", "film's_strain_energy_eV": 0.82, "film's_bonds_changed": "none", "gas's_atoms_from_its_centre_Å": "Cl 0.00 -0.03 -0.01; H -0.05 1.21 0.26", "film's_atoms_within_4_Å_of_that_centre": "O 1.09 -1.54 -1.83; O -0.19 1.13 2.45; O 0.30 1.00 -2.61; O -2.42 1.08 1.03; Si 1.36 -0.22 -2.74; O 1.50 -2.75 0.51; O 2.20 -0.15 2.31; Si 0.82 0.05 3.10; Si -1.79 1.35 2.48; Si 2.08 -2.48 -0.97; O 0.10 -1.38 3.19; Si -3.27 1.25 -0.32; O 2.81 0.39 -2.25; O -2.57 2.32 -1.30; O -3.56 -0.16 -1.08; O 3.71 0.65 0.35; Si 3.83 -0.12 -1.09; O 3.50 -1.71 -0.88"}}, "barrier_to_diffusion_eV": {"r²SCAN+rVV10": 1.77, "rev-vdW-DF2": 1.77, "PBE0-D3(BJ)": 1.8, "r²SCAN": 1.81}, "the_step_across_that_top_in_r²SCAN+rVV10": {"gas's_move_Å": 6.2, "film's_largest_move_Å": 0.1, "smallest_ring_found_that_the_gas_passes_through": "Si₈O₈", "larger_ring_found_around_the_gas_at_the_top": "Si₉O₉", "top_above_the_minima_on_its_two_sides,_at_the_relaxations'_settings_eV": [1.68, 1.71]}}}, "notes_on_the_results": {"doubts": ["Across cell 1's highest top the gas's centre moves only 0.1 Å, so there it only turns or shifts, and a lower path may avoid that."]}, "run_times": ["r²SCAN+rVV10 relaxation and vibrations of the free gas, in VASP (2 atoms): 303 s on 16 vCPUs (Intel Xeon).", "single points in r²SCAN+rVV10, then rev-vdW-DF2, then r²SCAN, then PBE0-D3(BJ), in VASP, 16 runs (2 to 110 atoms): 176 to 1,793 s each on 16 vCPUs (AMD EPYC, Intel Xeon).", "r²SCAN+rVV10 relaxation of the film alone, in VASP, 9 runs (108 atoms): 242 to 498 s each on 16 vCPUs (AMD EPYC, Intel Xeon).", "the search for sites and paths with the learned potential PET-MAD-S 1.6, 5 runs (110 atoms): 1,861 to 5,199 s each on 16 vCPUs (AMD EPYC, Intel Xeon).", "r²SCAN+rVV10 relaxation of the gas at a site, in VASP, 18 runs (110 atoms): 151 to 523 s each on 16 vCPUs (AMD EPYC, Intel Xeon).", "r²SCAN+rVV10 search for the saddle at a top, in VASP, 13 runs (110 atoms): 341 to 1,339 s each on 16 vCPUs (AMD EPYC, Intel Xeon).", "r²SCAN+rVV10 relaxations from both sides of the highest top, in VASP, 5 runs (110 atoms): 1,356 to 2,119 s each on 16 vCPUs (AMD EPYC, Intel Xeon).", "single points in r²SCAN+rVV10, in VASP, 10 runs (108 atoms): 191 to 614 s each on 16 vCPUs (AMD EPYC, Intel Xeon).", "r²SCAN+rVV10 vibrations of the gas in the held film, in VASP, 10 runs (110 atoms): 671 to 1,140 s each on 16 vCPUs (AMD EPYC, Intel Xeon)."]}